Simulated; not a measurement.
{"formula": "LaCu2", "space_group": "P6/mmm", "property": "relaxed structure and ground state", "method": {"name": "r²SCAN", "program": "dft", "in_general": "The crystal is relaxed with density functional theory in a plane-wave PAW code, using r²SCAN, a meta-GGA functional, with spin. DFT starts from a learned potential's guess (PET-MAD or PET-OMat) where that lies near the starting structure, and from the starting structure too where the guess goes far. A few collinear magnetic orders are tried wherever a moment survives, and the relaxation keeps the starting symmetry unless such an order lowers it. All this is at 0 K, for perfectly ordered crystals, without zero-point energy, spin–orbit coupling, a Hubbard U or long-range dispersion forces."}, "values": {"volume_Å3_per_atom": 20.64, "density_g_per_cm3": 7.13, "formation_energy_eV_per_atom": -0.195, "cohesive_energy_eV_per_atom": 4.1, "band_gap_eV": 0.0, "magnetic_order": "none"}, "structure": {"cell": {"a": 4.297, "c": 3.872}, "sites": [["La", "1a", 0, 0, 0], ["Cu", "2d", "1/3", "2/3", 0.5]], "relaxed_in": "r²SCAN", "starting_structure": "a measured one from the Crystallography Open Database", "before_relaxation": {"space_group": "P6/mmm", "cell": {"a": 4.345, "c": 3.819}, "sites": [["La", "1a", 0, 0, 0], ["Cu", "2d", "1/3", "2/3", 0.5]]}}, "measured": ["Measured at an unlisted temperature: a = 4.345 Å and c = 3.819 Å (Cirafici and Palenzona, Journal of the Less-Common Metals 53, 199, 1977; COD 1524225). The relaxed volume is 0.8% smaller."], "notes_on_the_results": {"notes": ["Relaxed LaCu₂: space group P6/mmm, 3 atoms in the primitive cell, 20.64 Å³ per atom, 7.13 g/cm³", "Neighbours: La has 12 Cu at 3.15 Å and 2 La at 3.87 Å. Cu has 3 Cu at 2.48 Å and 6 La at 3.15 Å.", "Formation energy: −0.195 eV per atom, from double hcp La (space group P6_3/mmc) and fcc Cu (space group Fm-3m).", "Cohesive energy: 4.10 eV per atom, from free atoms. The elements' own are La 3.93, Cu 3.89. The calculated values leave out spin–orbit coupling.", "Magnetism: no moments. No lower state came from starting with parallel or opposed spins.", "Band gap (r²SCAN): none, so it is a metal. The density of states at the Fermi level, averaged over about 0.1 eV, is 0.58 per eV per atom."]}, "run_times": {"this_calculation": ["r²SCAN single point, 10 runs: from 2 s (3 atoms, 640 k-points, light settings) to 25 s (3 atoms, 576 k-points, spin-polarised, light settings) on 4 vCPUs, summing to 1.9 min.", "r²SCAN relaxation (3 atoms, 810 k-points, 5 steps): 33 s on 4 vCPUs (Intel Xeon).", "r²SCAN relaxation (3 atoms, 4,352 k-points, 5 steps): 18 s on 16 vCPUs (AMD EPYC).", "r²SCAN single point with band energies (3 atoms, 810 k-points, bands at 263 k-points): 10 s on 4 vCPUs (Intel Xeon).", "Together these used 15 vCPU-minutes."]}}